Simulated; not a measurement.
{"formula": "RbNaMnCl4", "space_group": "P2_1/m", "property": "Bader charges", "method": {"name": "r²SCAN+U+rVV10 (U = 1.7 eV on Mn), with Bader's analysis of the density", "program": "our DFT code", "known_error": "In our tests on over 100 crystals, our DFT code's and VASP's mean charges of an element differed by 0.01 e in the median, and by about 0.3 e at most, in perchlorates, where our DFT code's match a calculation with all the electrons."}, "notes": ["A Bader charge is not an oxidation state: in a salt it's usually smaller, and in an alloy it also counts how the atoms share the space.", "Our own script averages the atoms' charges, and gives any maximum of the density on a bond between two like atoms of a non-metal or metalloid to those atoms.", "The remaining notes are on the crystal's structure and ground state.", "In our tests on five chlorides and bromides, the gap in r²SCAN with a U was up to 1.5 eV too narrow.", "r²SCAN+U+rVV10 can choose the wrong magnetic order, or give one to a crystal that really has none."], "structure": {"cell": {"a": 6.776, "b": 6.932, "c": 8.673, "beta": 107.19}, "sites": [["Rb", "2e", 0.239, 0.25, 0.0523], ["Na", "2e", 0.2127, 0.25, 0.5527], ["Mn", "2e", 0.7618, 0.25, 0.6671], ["Cl", "2e", 0.5264, 0.25, 0.4099], ["Cl", "2e", 0.5819, 0.25, 0.8608], ["Cl", "4f", -0.0072, 0.496, 0.2843]], "relaxed_in": "r²SCAN+U+rVV10 (U = 1.7 eV on Mn)", "starting_structure": "a calculated one from the Alexandria database"}, "values": {"mean_charges_e": {"Rb": 0.88, "Na": 0.89, "Mn": 1.38, "Cl": -0.79}, "mean_basin_volumes_Å3": {"Rb": 28.4, "Na": 10.0, "Mn": 13.3, "Cl": 35.2}}, "ground_state": {"method": "r²SCAN+U+rVV10", "program": "our DFT code", "energy_above_hull_meV_per_atom": 78, "magnetic_order": "antiferromagnetic"}, "run_times": {"this_property": ["Our DFT code, r²SCAN+U+rVV10 single point with Bader charges (14 atoms, 96 k-points, spin-polarised): 74 s on 16 vCPUs (Intel Xeon)."]}}